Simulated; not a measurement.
{"formula": "Rb2CaZn3F12", "space_group": "R-3m", "property": "magnetic ground state among collinear orders", "method": {"name": "r²SCAN", "program": "dft", "known_error": "On oxides and halides that come out as metals without a U in our tests, it told rightly whether a magnet has a net moment or is an antiferromagnet in 25 of 44, and gave moments to 32 of 38 that have no magnetic order. Its competing phases and elements may have used any of our builds. Put on one zero, their energies agreed within 0.13 meV per atom in nine of ten, but about one magnetic run in fifty ended in another state."}, "notes": ["The moments are spins alone, and a site's is that within a sphere whose radius is about 0.4 of its atom's shortest bond.", "A label such as F1 counts that element's sites, in the structure's order.", "Without a U, r²SCAN can turn an insulating oxide or halide with moments into a metal.", "r²SCAN can give a metal moments that are too large, or that the real one lacks, and can choose the wrong order."], "caution": "Some of these results are doubtful; see the notes after them.", "structure": {"cell": {"a": 7.445, "c": 17.279}, "sites": [["Rb", "6c", 0, 0, 0.3851], ["Ca", "3a", 0, 0, 0], ["Zn", "9d", 0.5, 0, 0.5], ["F", "18h", 0.1289, 0.8711, 0.1668], ["F", "18h", 0.1604, 0.8396, 0.9438]], "relaxed_in": "r²SCAN", "starting_structure": "a calculated one from the Alexandria database"}, "values": {"magnetic_order": "ferromagnetic", "kind_of_order_is_decided_in_this_method": false, "net_moment_μB_per_formula_unit": 2.0, "magnetisation_T": 0.084, "site_moments_μB": {"Zn": 0.23, "F1": 0.11, "F2": 0.11}, "spin_polarisation_at_fermi_level_percent": -100, "whole_band_gap_of_the_insulating_spin_eV": 6.31, "list_of_orders": [{"order": "parallel spins", "energy_meV_per_magnetic_atom": 0}, {"order": "spins opposed in none of the Zn–Zn pairs at 3.72 Å and all at 6.15 Å", "energy_meV_per_magnetic_atom": 2.9}, {"order": "spins opposed in 1/3 of the Zn–Zn pairs at 3.72 Å and 1/6 at 6.15 Å", "energy_meV_per_magnetic_atom": 32}, {"order": "spins opposed in 1/3 of the Zn–Zn pairs at 3.72 Å and 1/3 at 6.15 Å", "energy_meV_per_magnetic_atom": 34}]}, "ground_state": {"method": "r²SCAN", "program": "dft", "energy_above_hull_meV_per_atom": 31}, "notes_on_the_results": {"notes": ["By their coarse meshes of k-points, the list's energies can be several meV off.", "The polarisation is averaged over about 0.1 eV, and is negative since it favours the minority spin.", "The magnetic order is undecided, since the lowest states are too close to rank with confidence. One of them has opposed spins and no net moment, and the values are for another. The pairs that F bridges at over 140° are Zn–F–Zn at 3.72 Å (145°).", "This is the lowest state found from eight collinear starts. The list's distances and energies, per Zn, are from rougher runs with fewer k-points, on the structure relaxed from parallel spins. With the full k-points, and relaxed only where that promised a gain, the best other state lies 3.0 meV per Zn higher. The list leaves out further states, from +45 up.", "The ground state's Fermi level lies about 0.5 eV below a gap of about 5.7 eV, with 2 holes between them for every 18 atoms. It is a half-metal, with its gap in the majority spin."]}}